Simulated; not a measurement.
{"formula": "Mn3Cr2O8", "space_group": "C2/m", "property": "magnetic ground state among collinear orders", "method": {"name": "r²SCAN+U (U = 1.7 eV on Mn and 1 eV on Cr)", "program": "dft", "known_error": "On oxides and halides with a U in our tests, it told rightly whether a magnet has a net moment or is an antiferromagnet in 158 of 184, missed measured ordered moments by 0.3 μB on average, and gave an order to 10 of 11 that really have none. Its competing phases and elements may have used any of our builds. Put on one zero, their energies agreed within 0.13 meV per atom in nine of ten, but about one magnetic run in fifty ended in another state."}, "notes": ["The moments are spins alone, and a site's is that within a sphere whose radius is about 0.4 of its atom's shortest bond.", "A label such as Mn1 counts that element's sites, in the structure's order.", "In our tests on oxides, the gap in r²SCAN with a U missed measured ones by 0.5 eV on average, and was about as often too wide as too narrow."], "caution": "Some of these results are doubtful; see the notes after them.", "values": {"magnetic_order": "antiferromagnetic", "kind_of_order_is_decided_in_this_method": true, "net_moment_μB_per_formula_unit": 0.0, "site_moments_μB": {"Mn1": [2.67, -2.67], "Mn2": [3.27, -3.27], "Cr": [2.3, -2.3], "O3": [0.04, -0.04]}, "list_of_orders": [{"order": "the ground state's order (spins opposed in all of the Cr–Mn1 pairs at 2.62 Å, all of the Mn2–Mn2 pairs at 2.82 Å, all at 2.93 Å, none of the Cr–Mn1 pairs at 3.54 Å, half of the Cr–Mn2 pairs at 3.89 Å, half at 4.02 Å and all of the Mn1–Mn1 pairs at 5.13 Å)", "energy_meV_per_magnetic_atom": -27}, {"order": "spins opposed in all of the Cr–Mn1 pairs at 2.62 Å, all of the Mn2–Mn2 pairs at 2.82 Å, none at 2.93 Å, half of the Cr–Mn1 pairs at 3.54 Å, all of the Cr–Mn2 pairs at 3.89 Å, all at 4.02 Å and none of the Mn1–Mn1 pairs at 5.13 Å", "energy_meV_per_magnetic_atom": -17.4}, {"order": "spins opposed in all of the Cr–Mn1 pairs at 2.62 Å, none of the Mn2–Mn2 pairs at 2.82 Å, none at 2.93 Å, none of the Cr–Mn1 pairs at 3.54 Å, all of the Cr–Mn2 pairs at 3.89 Å, all at 4.02 Å and none of the Mn1–Mn1 pairs at 5.13 Å", "energy_meV_per_magnetic_atom": -15.4}, {"order": "parallel spins", "energy_meV_per_magnetic_atom": 0}, {"order": "Cr opposed to Mn (spins opposed in all of the Cr–Mn1 pairs at 2.62 Å, none of the Mn2–Mn2 pairs at 2.82 Å, none at 2.93 Å, all of the Cr–Mn1 pairs at 3.54 Å, all of the Cr–Mn2 pairs at 3.89 Å, all at 4.02 Å and none of the Mn1–Mn1 pairs at 5.13 Å)", "energy_meV_per_magnetic_atom": 4.9}]}, "structure": {"cell": {"a": 9.319, "b": 5.73, "c": 5.111, "beta": 85.35}, "sites": [["Mn", "2a", 0, 0, 0], ["Mn", "4h", 0, 0.256, 0.5], ["Cr", "4i", 0.2772, 0, 0.9873], ["O", "4i", 0.1025, 0, 0.3048], ["O", "4i", 0.3957, 0, 0.6685], ["O", "8j", 0.1351, 0.2254, 0.857]], "relaxed_in": "r²SCAN+U (U = 1.7 eV on Mn and 1 eV on Cr)", "starting_structure": "a calculated one from the Open Quantum Materials Database"}, "ground_state": {"method": "r²SCAN+U", "program": "dft", "energy_above_hull_meV_per_atom": 56}, "notes_on_the_results": {"notes": ["By their coarse meshes of k-points, the list's energies can be several meV off.", "Spins are opposed in all of the Cr–Mn1 pairs at 2.58 Å and in all of the Mn2–Mn2 pairs at 2.80 Å.", "This is the lowest state found from 26 collinear starts. The list's distances and energies, per Mn or Cr atom, are from rougher runs with fewer k-points, on the structure relaxed from parallel spins. With the two compared states relaxed and with the full k-points, this state lies 37 meV per Mn or Cr atom below parallel spins. The list leaves out further states, from −13.2 up.", "In its magnetic order, a distortion strains the crystal by up to 0.3% and shifts atoms by up to 0.02 Å, which is averaged out in the structure that is given. Before that averaging, Mn2 has 6 O (4 at 1.87 to 1.98 and 2 at 2.28 to 2.33 Å).", "The electrons with a U may settle in several states, and this is the lowest that a search found in this cell."]}}